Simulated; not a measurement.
{"formula": "BaPb2HgF8", "space_group": "Pmmm", "property": "effective masses", "method": {"name": "r²SCAN without spin–orbit coupling or phonons, as the bare bands' conductivity masses, averaged over each edge's carriers at 300 K", "program": "The DFT code and BoltzTraP2 26.3.1", "known_error": "We have no test on bands as narrow as its holes', whose masses depend strongly on the functional, and whose real carriers often hop as small polarons, while in our tests the electrons' masses of 12 semiconductors were 8% off HSE06's."}, "notes": ["A carrier's mass is the harmonic mean over directions.", "The distance to the next band is the least at one k-point, among the states within 0.1 eV of the edge.", "Spin–orbit coupling on its heavy atoms can change the masses markedly.", "Coordinates of k are in the reciprocal axes of the conventional cell.", "The remaining notes are on the crystal's structure and ground state.", "Without spin–orbit coupling, the gap in r²SCAN of a halide of Tl or Pb is typically about 10% too narrow."], "values": {"electron_mass_mₑ": 0.92, "electron_masses_by_direction_mₑ": {"along a": 0.74, "along b": 0.93, "along c": 1.2}, "electron_density_of_states_mass_mₑ": 0.89, "effective_density_of_conduction_states_at_300_K_per_cm3": 2.1e+19, "conduction_bottom_at": "zone-boundary point k = (0, 0.5, 0)", "distance_to_the_next_conduction_band_eV": 2.46, "hole_mass_mₑ": 3.8, "hole_masses_by_direction_mₑ": {"along b": 2.8, "along c": 4.1, "along a": 5.8}, "hole_density_of_states_mass_mₑ": 5.2, "effective_density_of_valence_states_at_300_K_per_cm3": 3e+20, "valence_top_at": "zone-boundary point k = (0.5, 0.5, 0.5)", "distance_to_the_next_valence_band_eV": 0.11}, "structure": {"cell": {"a": 4.212, "b": 5.879, "c": 8.276}, "sites": [["Ba", "1a", 0, 0, 0], ["Pb", "2t", 0.5, 0.5, 0.2644], ["Hg", "1c", 0, 0, 0.5], ["F", "2o", 0.5, 0.262, 0], ["F", "2p", 0.5, 0.2368, 0.5], ["F", "4u", 0, 0.2479, 0.2727]], "relaxed_in": "r²SCAN", "starting_structure": "a calculated one from the Alexandria database"}, "ground_state": {"method": "r²SCAN", "program": "dft", "energy_above_hull_meV_per_atom": 12, "magnetic_order": "none"}, "run_times": {"this_property": ["r²SCAN single point with band energies, 2 runs (12 atoms, 48 k-points): 5 s (bands at 1 k-point) and 19 s (bands at 60 k-points) on 4 vCPUs.", "r²SCAN single point with band energies, 4 runs (12 atoms, 48 k-points): from 5 s (bands at 147 k-points) to 20 s (bands at 281 k-points) on 16 vCPUs, summing to 40 s.", "BoltzTraP2, band interpolation and Boltzmann transport (12 atoms, 3 bands, 452 irreducible k-points): 4 s on 4 vCPUs (Intel Xeon).", "Together these used 13 vCPU-minutes."]}}